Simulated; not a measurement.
{"formula": "SrTiIrO6", "space_group": "P312", "property": "infrared spectrum", "method": {"name": "r²SCAN, from the harmonic vibrations at Γ and the Born charges, with those charges from Berry phases, and with the electronic permittivity in HSE06", "program": "dft", "known_error": "In our tests of r²SCAN on 200 measured infrared and Raman lines of 41 crystals, half of the frequencies were within 1.6% and nine in ten within 7%, soft ones worst, but no intensity was compared with a measurement; none of those tests was on a magnet."}, "notes": ["In our tests HSE06's electronic permittivity was 5% below the measured one in MnO, and 7 to 25% below PBEsol+U's in four oxides.", "By symmetry, the optical modes are 3A1, seen in Raman spectra alone; 5A2, seen in infrared spectra alone; and 8E, seen in both Raman and infrared spectra.", "Only a few kinds of bond are examined in naming a mode's motion, so it may also stretch others.", "The magnetic order has less symmetry than the atoms, and the modes are averaged over its domains, so any splitting that it causes is left out.", "The lines are at their harmonic, transverse frequencies. Stability away from Γ wasn't calculated. Intensities are areas, averaged over directions and for a mole of the formula as it's written. A relative one has the largest as 100, and is null where symmetry forbids the line. Brackets give the direction of the field that is absorbed. Only the main shares of the kinetic energy are given.", "The values leave out spin–orbit coupling.", "The remaining notes are on the crystal's structure and ground state.", "With spin–orbit coupling a gap in r²SCAN is usually too narrow, so it needn't be nearer the real one than the gap without.", "The magnetic orders were compared without spin–orbit coupling, which is strong on Ir, and can change which is lowest.", "r²SCAN can choose the wrong magnetic order, or give one to a crystal that really has none."], "caution": "Some of these results are doubtful; see the notes after them.", "values": {"infrared_active_lines": 13, "strongest_line_cm-1": 251, "its_intensity_km_per_mol": 5806, "total_intensity_km_per_mol": 12725, "highest_polar_longitudinal_frequency_cm-1": 725, "lines": [{"frequency_cm-1": 9, "symmetry": "A2 (∥ c)", "relative_intensity": 0, "raman_active": false, "kinetic_energy": "Ti 66%, Ir 30%"}, {"frequency_cm-1": 123, "symmetry": "E (⊥ c)", "relative_intensity": 4, "raman_active": true, "kinetic_energy": "Sr 78%"}, {"frequency_cm-1": 136, "symmetry": "A2 (∥ c)", "relative_intensity": 3, "raman_active": false, "kinetic_energy": "Sr 60%, O 32%"}, {"frequency_cm-1": 200, "symmetry": "E (⊥ c)", "relative_intensity": 3, "raman_active": true, "kinetic_energy": "O 89%"}, {"frequency_cm-1": 244, "symmetry": "A2 (∥ c)", "relative_intensity": 0, "raman_active": false, "kinetic_energy": "O 70%, Sr 17%"}, {"frequency_cm-1": 251, "symmetry": "E (⊥ c)", "relative_intensity": 100, "raman_active": true, "kinetic_energy": "O 53%, Ti 46%"}, {"frequency_cm-1": 286, "symmetry": "A1", "relative_intensity": null, "raman_active": true, "kinetic_energy": "O 100%"}, {"frequency_cm-1": 302, "symmetry": "E (⊥ c)", "relative_intensity": 0, "raman_active": true, "kinetic_energy": "O 47%, Ir 27%, Ti 26%"}, {"frequency_cm-1": 398, "symmetry": "E (⊥ c)", "relative_intensity": 80, "raman_active": true, "kinetic_energy": "O 92%"}, {"frequency_cm-1": 435, "symmetry": "A2 (∥ c)", "relative_intensity": 2, "raman_active": false, "kinetic_energy": "O 93%", "motion": "stretches Ti–O"}, {"frequency_cm-1": 466, "symmetry": "E (⊥ c)", "relative_intensity": 3, "raman_active": true, "kinetic_energy": "O 100%", "motion": "stretches Ti–O"}, {"frequency_cm-1": 570, "symmetry": "E (⊥ c)", "relative_intensity": 7, "raman_active": true, "kinetic_energy": "O 97%", "motion": "stretches Ir–O"}, {"frequency_cm-1": 613, "symmetry": "A2 (∥ c)", "relative_intensity": 14, "raman_active": false, "kinetic_energy": "O 81%", "motion": "stretches Ir–O"}, {"frequency_cm-1": 638, "symmetry": "E (⊥ c)", "relative_intensity": 3, "raman_active": true, "kinetic_energy": "O 91%", "motion": "stretches Ir–O"}, {"frequency_cm-1": 647, "symmetry": "A1", "relative_intensity": null, "raman_active": true, "kinetic_energy": "O 100%", "motion": "stretches Ti–O"}, {"frequency_cm-1": 715, "symmetry": "A1", "relative_intensity": null, "raman_active": true, "kinetic_energy": "O 100%", "motion": "stretches Ir–O"}]}, "structure": {"cell": {"a": 5.158, "c": 5.371}, "sites": [["Sr", "1a", 0, 0, 0], ["Ti", "1d", "1/3", "2/3", 0.5], ["Ir", "1f", "2/3", "1/3", 0.5], ["O", "6l", 0.3787, 0.0051, 0.6996]], "relaxed_in": "r²SCAN", "starting_structure": "a calculated one from the Alexandria database"}, "ground_state": {"method": "r²SCAN", "program": "dft", "energy_above_hull_meV_per_atom": 39, "magnetic_order": "antiferromagnetic", "kind_of_order_is_decided_in_this_method": false}, "notes_on_the_results": {"notes": ["The Born charges, as means over directions and each element's atoms, are 2.87 for Sr, 5.77 for Ti, 6.09 for Ir and −2.45 for O. A line's dipole needn't follow from the mean Born charges, since their principal values run from 2.47 to 3.67 for Sr, from 1.36 to 7.97 for Ti, from 3.35 to 7.45 for Ir and from −4.53 to −0.89 for O.", "The lowest vibration at Γ, at 9 cm⁻¹, is too near zero to tell whether the crystal would distort.", "The remaining notes are on the crystal's structure and ground state.", "The magnetic order is undecided, since the states that were compared may fill their orbitals differently.", "Without a U, the gap in r²SCAN of a compound with moments on an open d shell can be several times too narrow."]}, "run_times": {"this_property": ["r²SCAN finite-difference Γ-point phonons with their ground state (18 atoms, 96 k-points, spin-polarised): 7.7 min on 16 vCPUs (Intel Xeon).", "r²SCAN single point with Berry-phase polarisation, 28 runs (18 atoms, 175 k-points, spin-polarised): 28 s to 1.8 min each on 16 vCPUs, summing to 22 min.", "HSE06 single point (18 atoms, 36 k-points, spin-polarised): 46 s on 16 vCPUs (Intel Xeon).", "HSE06 DFPT permittivity and Born charges with their ground state (18 atoms, 36 k-points, further k-points of its own for the field's response, spin-polarised): 3.4 min on 32 vCPUs (AMD EPYC).", "Together these used 10 vCPU-hours."]}}